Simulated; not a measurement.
{"formula": "(AsCl3)3(Cl2)", "space_group": "Cm", "property": "band gap", "method": {"name": "HSE06, without phonons or spin–orbit coupling, but for the values that name the coupling", "program": "dft", "known_error": ""}, "notes": ["HSE06's band edges were sought on its k-mesh, at points where the ground state's bands lie at or near their edges, and where its own levels pointed to a narrower gap. So a place that symmetry doesn't fix is usually taken from those bands, and is only rough.", "Coordinates of k are in the reciprocal axes of the conventional cell."], "caution": "The crystal's structure or ground state is in some doubt; see the notes after the results.", "values": {"band_gap_eV": 3.84, "gap_type": "indirect, but nearly direct", "valence_top_at": "near k = (1.01, 0.02, −0.28)", "conduction_bottom_at": "near k = (0, 0.44, 0)", "least_direct_gap_eV": 3.86, "least_direct_gap_at": "near k = (1.01, 0.02, −0.28)", "band_gap_with_spin_orbit_eV": 3.83}, "structure": {"cell": {"a": 13.854, "b": 10.42, "c": 6.446, "beta": 108.19}, "sites": [["As", "2a", 0, 0, 0], ["As", "2a", 0.2738, 0, 0.8451], ["As", "2a", 0.5531, 0, 0.2873], ["Cl", "2a", 0.1761, 0, 0.5021], ["Cl", "2a", 0.4044, 0, 0.3456], ["Cl", "2a", 0.8967, 0, 0.6688], ["Cl", "4b", 0.0967, 0.1619, 0.9685], ["Cl", "4b", 0.1215, 0.341, 0.5018], ["Cl", "4b", 0.2771, 0.4042, 0.1074], ["Cl", "4b", 0.3731, 0.1606, 0.8231]], "relaxed_in": "r²SCAN+rVV10", "starting_structure": "a calculated one from the Open Quantum Materials Database"}, "ground_state": {"method": "r²SCAN+rVV10", "program": "dft", "energy_above_hull_meV_per_atom": 46, "band_gap_eV": 2.8, "magnetic_order": "none"}, "notes_on_the_results": {"notes": ["The gap with spin–orbit coupling is HSE06's, less the 0.01 eV that the coupling takes from the gap in r²SCAN on this structure.", "The remaining notes are on the crystal's structure and ground state.", "The crystal's relaxation moved far from the starting structure.", "Started from a learned potential's guess instead, DFT relaxes the crystal into another form, with space group Cm and 30.24 Å³ per atom, which is 7 meV per atom lower.", "Another structure of this formula, one from OQMD in space group Cm too but with its atoms arranged differently, lies 7 meV per atom below the crystal."]}, "run_times": {"this_property": ["HSE06 single point with band energies (14 atoms, 30 k-points, bands at 6 k-points): 39 s on 16 vCPUs (Intel Xeon).", "r²SCAN single point (14 atoms, 30 k-points): 11 s on 4 vCPUs (Intel Xeon).", "r²SCAN single point (14 atoms, 96 k-points): 15 s on 16 vCPUs (Intel Xeon).", "r²SCAN single point with band energies, 3 runs (14 atoms, 30 k-points): from 6 s (bands at 28 k-points) to 13 s (bands at 34 k-points) on 16 vCPUs, summing to 30 s.", "r²SCAN+SOC single point with band energies (14 atoms, 30 k-points, with a search for the band edges over many further k-points): 81 s on 16 vCPUs (Intel Xeon).", "Together these used 45 vCPU-minutes.", "Of these, the runs added for a study of the band edges with spin–orbit coupling (methods run: r²SCAN, r²SCAN+SOC) used 34 vCPU-minutes.", "A calculation may also rest on runs that weren't added for it."]}}